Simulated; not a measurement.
{"formula": "LaZnInS3", "space_group": "Pnma", "property": "band gap", "method": {"name": "HSE06, without phonons or spin–orbit coupling, but for the values that name the coupling", "program": "dft", "known_error": "In our tests on 150 semiconductors to which it gave 1 to 4 eV, HSE06 missed the measured gap by 0.3 eV on average, and was up to about 1 eV too narrow in ionic ones."}, "structure": {"cell": {"a": 11.442, "b": 4.228, "c": 12.042}, "sites": [["La", "4c", 0.0188, 0.25, 0.1733], ["Zn", "4c", 0.2494, 0.25, 0.805], ["In", "4c", 0.1583, 0.25, 0.5199], ["S", "4c", 0.1074, 0.25, 0.9407], ["S", "4c", 0.2815, 0.25, 0.2072], ["S", "4c", 0.4481, 0.25, 0.8387]], "relaxed_in": "r²SCAN", "starting_structure": "a calculated one from the Open Quantum Materials Database"}, "values": {"band_gap_eV": 1.77, "gap_type": "direct", "valence_top_at": "Γ", "conduction_bottom_at": "Γ", "least_direct_gap_eV": 1.77, "band_gap_with_spin_orbit_eV": 1.77}, "ground_state": {"method": "r²SCAN", "program": "dft", "energy_above_hull_meV_per_atom": 100, "band_gap_eV": 1.39, "magnetic_order": "none"}, "notes_on_the_results": {"notes": ["Spin–orbit coupling doesn't change the gap in r²SCAN on this structure, and so is taken not to change HSE06's."]}, "run_times": {"this_property": ["HSE06 single point with band energies (24 atoms, 32 k-points, bands at 1 k-point): 22 s on 32 vCPUs (AMD EPYC).", "r²SCAN+SOC single point with band energies (24 atoms, 20 k-points, with a search for the band edges over many further k-points): 33 s on 16 vCPUs (Intel Xeon).", "Together these used 21 vCPU-minutes.", "Of these, the runs added for a study of the band edges with spin–orbit coupling (methods run: r²SCAN+SOC) used 8.8 vCPU-minutes.", "A calculation may also rest on runs that weren't added for it."]}}